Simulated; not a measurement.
{"formula": "Bi2MgMnS4Br2", "space_group": "C2/m", "property": "band gap", "method": {"name": "HSE06, without phonons or spin–orbit coupling, but for the values that name the coupling", "program": "dft", "known_error": "In our tests on 44 magnetic insulators of 3d metals, HSE06 missed the measured gap, mostly an edge of absorption, by 0.7 eV on average, and was usually too wide."}, "notes": ["Whether the gap is direct is judged in the zone of the magnetic cell, which is twice as large as the crystal's primitive cell and folds its bands.", "That is with the moments along c, and is only an estimate, since a magnet's band edges may be other states in the two methods.", "The remaining notes are on the crystal's structure and ground state.", "A non-collinear magnetic order, of which none was calculated, may be lower.", "r²SCAN can choose the wrong magnetic order, or give one to a crystal that really has none."], "values": {"band_gap_eV": 2.49, "gap_type": "indirect", "least_direct_gap_eV": 2.53, "band_gap_with_spin_orbit_eV": 1.95}, "structure": {"cell": {"a": 12.723, "b": 3.932, "c": 9.565, "beta": 91.51}, "sites": [["Bi", "4i", 0.2871, 0, 0.6958], ["Mg", "2a", 0, 0, 0], ["Mn", "2c", 0, 0, 0.5], ["S", "4i", 0.0715, 0, 0.2574], ["S", "4i", 0.3629, 0, 0.4463], ["Br", "4i", 0.3662, 0, 0.0624]], "relaxed_in": "r²SCAN", "starting_structure": "a calculated one from the Open Quantum Materials Database"}, "ground_state": {"method": "r²SCAN", "program": "dft", "energy_above_hull_meV_per_atom": 0, "band_gap_eV": 1.77, "band_gap_with_spin_orbit_eV": 1.23, "magnetic_order": "antiferromagnetic"}, "notes_on_the_results": {"notes": ["The gap with spin–orbit coupling is HSE06's, less the 0.54 eV that the coupling takes from the gap in r²SCAN on this structure."]}, "run_times": {"this_property": ["HSE06 single point with band energies (20 atoms, 18 k-points, bands at 9 k-points, spin-polarised): 90 s on 16 vCPUs (Intel Xeon)."]}}